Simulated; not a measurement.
{"formula": "SmBi2O4Br", "space_group": "P4/mmm", "property": "lattice thermal conductivity", "of": {"temperature_K": 300}, "method": {"name": "the phonons' Boltzmann equation with three-phonon, four-phonon and isotope scattering, and wave-like tunnelling between branches, on forces from r²SCAN", "program": "Our DFT code, phono3py 4.13 and FourPhonon 1.3, with our own scripts for the force constants", "known_error": "In our test of r²SCAN near 300 K on 44 crystals that are bonded in three dimensions, it lay typically 13% above single crystals' measured values and 50% above polycrystals', and one in ten was off by a factor of 2."}, "notes": ["The conductivity is a mean over directions, for the perfect lattice as it is at 0 K, whether or not that survives to this temperature.", "The force constants were fitted to the forces in 90 randomly displaced supercells, with Born charges found by perturbation theory in our DFT code with r²SCAN.", "The strongest bonds set the cubic forces' share, which says little of a loosely held atom.", "The carriers' medians are weighted by the heat that each mode carries, and that of the free path needn't be the product of the other two. These medians follow whichever modes still carry the heat, so more scattering can raise them.", "The carriers' speed along a direction is only its part that way, and the figures that name no direction are of the mean.", "Branches are counted from the lowest at each wavevector.", "The phonons' mesh has 1,125 wavevectors, and a listed mode's share of the heat is that of all its equivalent wavevectors together. The modes nearest Γ also stand for the longer waves that the mesh misses, so their shares, and those of the lowest frequencies, depend on the mesh.", "Tunnelling between branches is in the conductivity, and is left out of the shares of the heat and of the medians.", "The grains' walls are taken to scatter every phonon. The values by axis within one grain have the bulk crystal's tunnelling.", "The 4f levels of Sm, which scatter phonons and hold heat in a real crystal, are left out.", "Wavevectors q are in the reciprocal axes of the conventional cell.", "The vibrations are calculated without spin–orbit coupling, which can shift them with such heavy atoms.", "Our tests of these vibrations against measurement had no crystal with a partly filled 4f shell in the core.", "The remaining notes are on the crystal's structure and ground state.", "Sm is calculated as trivalent, with its 4f electrons held in the core, so their moment and levels are left out. Its PAW file is pslibrary's, regenerated with an added f projector that was set by agreement with VASP.", "Sm's empty 4f level may really lie below the conduction band, and narrow the gap.", "The gap in r²SCAN is typically 20 to 30% too narrow, by our tests.", "With spin–orbit coupling a gap in r²SCAN is usually too narrow, so it needn't be nearer the real one than the gap without.", "The ground state's values with spin–orbit coupling are our DFT code's without it, plus the changes that VASP finds in r²SCAN, since our DFT code can't add it with our PAW files that hold 4f electrons in the core."], "caution": "Some of these results are doubtful; see the notes after them.", "values": {"conductivity_W_per_m_K": 6.9, "conductivity_by_axis_W_per_m_K": {"a": 9.6, "b": 9.6, "c": 1.5}, "isotopically_pure_conductivity_W_per_m_K": 6.9, "conductivity_in_100_nm_grains_W_per_m_K": 4.7, "conductivity_by_axis_within_one_100_nm_grain_W_per_m_K": {"a": 6.7, "b": 6.7, "c": 0.79}, "frequency_below_which_heat_is_carried_in_100_nm_grains_cm-1": {"50%": 68, "90%": 313}, "percent_of_heat_by_the_lowest_three_branches_in_100_nm_grains": 55, "lattice_thermal_diffusivity_mm2_per_s": 3.4, "isochoric_heat_capacity_MJ_per_m3_K": 2.0, "heat_carriers": {"median_free_path_nm": 41, "median_speed_km_per_s": 2.1, "median_lifetime_ps": 20, "percent_of_heat_capacity_that_carries_half_the_heat": 2.2}, "heat_carriers_along_the_best_direction": {"median_speed_km_per_s": 1.9, "median_lifetime_ps": 19, "percent_of_heat_capacity_that_carries_half_the_heat": 1.5}, "heat_carriers_along_the_worst_direction": {"median_speed_km_per_s": 1.6, "median_lifetime_ps": 57, "percent_of_heat_capacity_that_carries_half_the_heat": 0.11}, "frequency_below_which_heat_is_carried_cm-1": {"50%": 54, "90%": 263}, "percent_of_heat_by_frequency_cm-1": {"0 to 50": 48, "50 to 100": 32, "100 to 150": 7, "150 to 200": 2, "200 to 250": 0, "250 to 300": 2, "300 to 350": 4, "over 350": 4}, "percent_of_heat_by_branch": {"1": 20, "2": 27, "3": 20, "4": 3, "5": 3, "6": 3, "7 to 24": 23}, "modes_that_carry_the_most_heat": [{"branch": 3, "at": "q = (1/15, 0, 0)", "equivalent_wavevectors": 4, "frequency_cm-1": 25, "speed_km_per_s": 4.4, "lifetime_ps": 57, "percent_of_heat": 2.8}, {"branch": 2, "at": "q = (1/15, 0, 0)", "equivalent_wavevectors": 4, "frequency_cm-1": 17, "speed_km_per_s": 3.0, "lifetime_ps": 120, "percent_of_heat": 2.6}, {"branch": 1, "at": "q = (1/15, 0, 1/5)", "equivalent_wavevectors": 8, "frequency_cm-1": 20, "speed_km_per_s": 2.0, "lifetime_ps": 110, "percent_of_heat": 2.3}, {"branch": 3, "at": "q = (1/15, 1/15, 1/5)", "equivalent_wavevectors": 8, "frequency_cm-1": 41, "speed_km_per_s": 4.0, "lifetime_ps": 29, "percent_of_heat": 2.0}, {"branch": 2, "at": "q = (1/15, 0, 1/5)", "equivalent_wavevectors": 8, "frequency_cm-1": 21, "speed_km_per_s": 2.5, "lifetime_ps": 57, "percent_of_heat": 1.9}, {"branch": 2, "at": "q = (2/15, 1/15, 1/5)", "equivalent_wavevectors": 16, "frequency_cm-1": 33, "speed_km_per_s": 2.4, "lifetime_ps": 42, "percent_of_heat": 1.9}, {"branch": 3, "at": "q = (1/15, 1/15, 0)", "equivalent_wavevectors": 4, "frequency_cm-1": 39, "speed_km_per_s": 4.5, "lifetime_ps": 40, "percent_of_heat": 1.8}, {"branch": 3, "at": "q = (1/15, 0, 1/5)", "equivalent_wavevectors": 8, "frequency_cm-1": 30, "speed_km_per_s": 3.3, "lifetime_ps": 32, "percent_of_heat": 1.8}], "heat_capacity_weighted_anharmonic_linewidth_percent_of_frequency": 2.8, "cubic_forces_at_classical_thermal_displacements_percent_of_harmonic": 15, "four_phonon_percent_of_heat_carrying_phonons_scattering": 13, "tunnelling_percent_of_conductivity": 3}, "structure": {"cell": {"a": 3.919, "c": 9.304}, "sites": [["Sm", "1a", 0, 0, 0], ["Bi", "2h", 0.5, 0.5, 0.2703], ["O", "4i", 0, 0.5, 0.1538], ["Br", "1b", 0, 0, 0.5]], "relaxed_in": "r²SCAN", "starting_structure": "a measured one from the Crystallography Open Database"}, "ground_state": {"method": "r²SCAN", "program": "our DFT code", "energy_above_hull_meV_per_atom": 0, "magnetic_order_without_4f_moments": "none"}, "notes_on_the_results": {"notes": ["The conductivity would be 22% higher without four-phonon scattering, and unchanged in the relaxation-time approximation.", "Our own correction for the longest sound waves, which phono3py's mesh samples poorly, gives 7% of the conductivity.", "Tunnelling isn't calculated again for the mean values without four-phonon scattering, with one isotope of each element and in grains, but is held at 0.20 W/(m K).", "By the fitted force constants, the lowest optical mode at Γ is 58 cm⁻¹, moving the atoms mostly perpendicular to c, with 97% of its kinetic energy on Bi; and the lowest mode of the waves that double the cell, at Z, is 21 cm⁻¹, moving the atoms mostly perpendicular to c, with 69% of its kinetic energy on Bi and 22% on Sm. Under 40 cm⁻¹ the fit can be off by tens of cm⁻¹, and can hide a weak instability.", "A separate calculation of its harmonic spectrum, by frozen waves, found no imaginary mode at its own wavevectors.", "The remaining notes are on the crystal's structure and ground state.", "The ground state's band edges weren't searched for again with spin–orbit coupling, so its gap with that may be too wide."]}, "run_times": {"this_property": ["Drawing of randomly displaced supercells: 1 s on 4 vCPUs (AMD EPYC).", "Our DFT code, r²SCAN single point, 64 runs: from 14 s (24 atoms, 12 k-points) to 33 s (40 atoms, 2×2×2 k-mesh) on 4 vCPUs (AMD EPYC), summing to 26 min.", "Our DFT code, r²SCAN single point, 30 runs: from 11 s (40 atoms, 10 k-points) to 31 s (40 atoms, 3×3×3 k-mesh) on 16 vCPUs (AMD EPYC), summing to 7.6 min.", "Our DFT code, r²SCAN DFPT permittivity and Born charges with their ground state (8 atoms, 100 k-points, 400-point k-mesh for the field's response in a reduced basis, 1,176-point k-mesh for the sum of the electric susceptibility): 2.0 min on 4 vCPUs (AMD EPYC).", "phono3py and FourPhonon, phonon Boltzmann transport with three-phonon scattering and randomly sampled four-phonon processes, after a fit of force constants to given forces (8 atoms, 1,125 three-phonon q-points): 2.0 min on 16 vCPUs (AMD EPYC).", "Together these used 4.4 vCPU-hours."]}}